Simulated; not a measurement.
{"formula": "NaVSi2O6", "space_group": "C2/c", "property": "relaxed structure and ground state", "method": {"name": "PBE+D3", "program": "dft", "in_general": "The crystal is relaxed with density functional theory in a plane-wave PAW code, using PBE+D3, with spin. That is PBE, a GGA functional, with the D3(BJ) correction for dispersion forces. DFT starts from a learned potential's guess (PET-MAD or PET-OMat) where that lies near the starting structure, and from the starting structure too where the guess goes far. A few collinear magnetic orders are tried wherever a moment survives, and the relaxation keeps the starting symmetry unless such an order lowers it. All this is at 0 K, for perfectly ordered crystals, without zero-point energy, spin–orbit coupling or a Hubbard U."}, "structure": {"cell": {"a": 9.699, "b": 8.689, "c": 5.285, "beta": 106.1}, "sites": [["Na", "4e", 0, 0.1957, 0.25], ["V", "4e", 0, 0.5917, 0.25], ["Si", "8f", 0.2086, 0.0926, 0.7618], ["O", "8f", 0.1161, 0.4163, 0.1471], ["O", "8f", 0.1366, 0.2596, 0.6883], ["O", "8f", 0.1469, 0.0132, 0.9925]], "relaxed_in": "PBE+D3", "starting_structure": "a measured one from the Crystallography Open Database", "before_relaxation": {"space_group": "C2/c", "cell": {"a": 9.634, "b": 8.741, "c": 5.296, "beta": 106.9}, "sites": [["Na", "4e", 0, 0.1986, 0.25], ["V", "4e", 0, 0.5949, 0.25], ["Si", "8f", 0.2082, 0.0906, 0.7608], ["O", "8f", 0.1153, 0.4205, 0.144], ["O", "8f", 0.139, 0.2569, 0.6946], ["O", "8f", 0.1476, 0.0092, 0.9868]]}}, "values": {"volume_Å3_per_atom": 10.7, "density_g_per_cm3": 3.51, "formation_energy_eV_per_atom": -2.565, "band_gap_eV": 0.31, "least_direct_gap_eV": 0.31, "magnetic_order": "antiferromagnetic", "net_spin_moment_μB_per_formula_unit": 0.0, "largest_atomic_spin_moment_μB": 1.44}, "measured": ["Measured at 296 K: a = 9.634 Å, b = 8.741 Å, c = 5.296 Å and β = 106.90° (Ohashi et al., Acta Crystallographica C, 1994; COD 2010143). The relaxed volume is 0.3% larger. In the measured cell, the relaxed fractional coordinates put every atom within 0.05 Å of its measured place."], "notes_on_the_results": {"notes": ["Relaxed NaVSi₂O₆: space group C2/c, 20 atoms in the primitive cell, 10.70 Å³ per atom, 3.51 g/cm³", "Neighbours: Na has 8 O (6 at 2.36 to 2.44 and 2 at 2.73 Å). V has 6 O (2 at 1.94, 2 at 2.06 and 2 at 2.09 Å) [VO₆ octahedron, angles 84 to 97°]. Si has 4 O at 1.61 to 1.66 Å [SiO₄ tetrahedron, angles 105 to 117°]. O1 has 1 Si at 1.64 Å, 2 V at 2.06 and 2.09 Å and 1 Na at 2.36 Å. O2 has 1 Si at 1.61 Å, 1 V at 1.94 Å (Si–O–V 146°) and 1 Na at 2.39 Å. O3 has 2 Si at 1.65 and 1.66 Å (138° apart) and 2 Na at 2.44 and 2.73 Å. The shortest Na–Si distance is 3.03 Å, V–V 3.09 Å, Si–Si 3.09 Å, Na–V 3.22 Å and V–Si 3.26 Å.", "Formation energy: −2.565 eV per atom, from bcc Na (space group Im-3m), bcc V (space group Im-3m), Si (space group Fd-3m) and O₂ molecules.", "Magnetism: antiferromagnetic, with no net moment. Spins are opposed in all of the V–V pairs at 3.09 Å. The spins form alternating (001) layers, 2.5 Å apart. The moments within atomic spheres, whose radii are about 0.4 of each atom's shortest bond and so grow with it, are V ±1.44 μB.", "This is the lowest state found from 12 collinear starts. On the structure relaxed from parallel spins, rougher runs with fewer k-points give the states these energies in meV per V, by the share of V–V pairs that are opposed: parallel, 0; none at 3.08 Å and half at 5.56 Å, +3.8; none at 3.08 Å and all at 5.56 Å, +6.2; 1/4 at 3.08 Å and half at 5.56 Å, +8.5; all at 3.08 Å and none at 5.56 Å, +26; this order (all at 3.08 Å and all at 5.56 Å), +27. With each relaxed and with the full k-points, this state lies 5.5 meV per V below parallel spins. The list leaves out further states, from +11.1 up. In the list, the states at 0, +3.8 and +6.2 are metals.", "Band gap (PBE+D3): 0.31 eV, direct, at the zone-boundary point k = (1, 0, 0). The valence bands are as high at a point near k = (0, 0.67, 0), to within 0.01 eV. Here k is in the reciprocal axes of the conventional cell."]}, "run_times": {"this_calculation": ["PBE+D3 single point, 6 runs (20 atoms): from 5 s (90 k-points, light settings) to 17 s (90 k-points, spin-polarised, light settings) on 4 vCPUs (AMD EPYC), summing to 62 s.", "PBE+D3 single point, 13 runs (spin-polarised): from 7 s (40 atoms, 54 k-points, light settings) to 32 s (80 atoms, 32 k-points, light settings) on 16 vCPUs (AMD EPYC), summing to 2.9 min.", "PBE+D3 relaxation, 3 runs (spin-polarised): from 15 s (20 atoms, 90 k-points, 6 steps) to 52 s (20 atoms, 175 k-points, 11 steps) on 16 vCPUs, summing to 88 s.", "PBE+D3 single point with band energies, 2 runs (20 atoms, 180 k-points, spin-polarised): 16 s (bands at 33 k-points) and 38 s (bands at 191 k-points) on 16 vCPUs (AMD EPYC).", "s-dftd3, D3 dispersion energies at several volumes (20 atoms): 1 s on 4 vCPUs (AMD EPYC).", "Together these used 88 vCPU-minutes."]}}